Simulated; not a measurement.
{"formula": "BaCuAs2O7", "space_group": "P2_1/c", "property": "refractive index and optical absorption", "method": {"name": "r²SCAN by independent particles, moved to HSE06's gap, without excitons, local fields, phonons or spin–orbit coupling", "program": "dft", "known_error": "We have no test on magnets, and in our tests on 54 other crystals with direct gaps over 1.2 eV, it missed the refractive index measured below the gap by 3% on average."}, "notes": ["The onsets share the error of HSE06's gap. In our tests on nine magnetic oxides of copper, HSE06's gap was always wider than the measured one, by 1.4 eV on average.", "Coordinates of k are in the reciprocal axes of the conventional cell.", "The remaining notes are on the crystal's structure and ground state.", "r²SCAN can choose the wrong magnetic order, or give one to a crystal that really has none."], "caution": "Some of these results are doubtful; see the notes after them.", "structure": {"cell": {"a": 5.821, "b": 8.441, "c": 14.154, "beta": 112.73}, "sites": [["Ba", "4e", -0.0012, 0.1509, 0.2132], ["Cu", "4e", 0.3388, 0.6402, 0.6208], ["As", "4e", 0.336, 0.1821, 0.0064], ["As", "4e", 0.4036, 0.0336, 0.6557], ["O", "4e", 0.1012, 0.1587, 0.8948], ["O", "4e", 0.1609, 0.0585, 0.6874], ["O", "4e", 0.3041, 0.0909, 0.1074], ["O", "4e", 0.3308, 0.1136, 0.5336], ["O", "4e", 0.3365, 0.6249, 0.7621], ["O", "4e", 0.3713, 0.649, 0.488], ["O", "4e", 0.4911, 0.6538, 0.1498]], "relaxed_in": "r²SCAN", "starting_structure": "a calculated one from the Materials Project"}, "values": {"refractive_index_at_long_wavelengths": 1.73, "electronic_permittivity": 3.0, "refractive_index_at_589_nm": 1.75, "refractive_index_at_589_nm_by_polarisation": {"nearly perpendicular to the bc plane": 1.72, "along b": 1.77, "at 4° from c": 1.77}, "birefringence_at_long_wavelengths": 0.038, "birefringence_at_589_nm": 0.044, "abbe_number": 47, "onset_of_direct_absorption_at_1_per_μm_eV": 4.4, "onset_above_band_gap_eV": 0.05, "onset_of_direct_absorption_at_10_per_μm_eV": 4.44, "direct_absorption_at_589_nm_per_μm": 0, "efficiency_of_an_ideal_solar_cell_0.5_μm_thick_by_direct_absorption_percent": 0.0}, "ground_state": {"method": "r²SCAN", "program": "dft", "energy_above_hull_meV_per_atom": 0, "magnetic_order": "antiferromagnetic"}, "notes_on_the_results": {"notes": ["Every transition is moved up by 2.43 eV, which makes the least direct gap 4.38 eV, as in HSE06. The band gap in HSE06 is 4.34 eV, and without phonons nothing is absorbed between the two.", "The transition across r²SCAN's least direct gap, at the zone-boundary point k = (0.5, 0.5, 0), is forbidden or nearly so: its Kane energy 2|p|²/m is under 0.01 eV. No transition at that point up to 3.0 eV higher has a mean Kane energy of 1 eV. But absorption is strong just above that gap, so the transition across the least direct gap doesn't describe the edge.", "The polarisations' onsets lie close together: their spread, from where one reaches 1 per μm to where all do, is 0.05 eV.", "Up to 11 eV, the mean ε₂, smoothed, has a peak of 0.78 at 5.4 eV.", "The shift exceeds the gap that it corrects, so the strength of the absorption near the edge is uncertain. Where that absorption is strong, the index is uncertain too, even at long wavelengths. In a magnet one shift for all transitions is crude, and those within an ion's own shell, which colour many such crystals, are missing.", "The remaining notes are on the crystal's structure and ground state.", "Without a U, the gap in r²SCAN of a compound with moments on an open d shell can be several times too narrow."]}, "run_times": {"this_property": ["HSE06 single point with band energies (44 atoms, 18 k-points, bands at 6 k-points, spin-polarised): 3.2 min on 32 vCPUs (AMD EPYC).", "r²SCAN single point with independent-particle optics, 2 runs (44 atoms, 60 k-points, spin-polarised): 3.5 min (1 k-point for the optics, 83 empty bands) and 67 min (155 empty bands) on 16 vCPUs (AMD EPYC).", "Together these used 20 vCPU-hours."]}}